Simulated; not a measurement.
{"kind": "the pinning of a ferroelectric domain wall by a point defect", "material": "ZrO₂", "phase": "the polar orthorhombic phase (Pca2₁), with its long axis a, its polar and spacer layers of oxygen stacked along b, and its polar axis c. Its non-polar parent is taken as the cubic fluorite", "condition": "on its own relaxed lattice", "wall": "180° wall on (100), with the tetragonal pattern reversed and the polar layers in register", "domains": "B is A under the operation (a,b,−c) about a cation's site of the cubic fluorite. The tetragonal pattern is the oxygen columns' alternating shift along a.", "route": "As the wall moves, the threefold oxygens pass through the cations' plane, into the next tetrahedron along c.", "defect": "La in place of Zr paired with a vacancy of O, with a charge of +1", "site": "at (0, 0, 0) and (0.25, −0.25, −0.25) of the non-polar parent's cell. The oxygen's site has 3 cation neighbours in A and 3 in B", "method": "Plane-wave PAW DFT at 0 K, with no applied field and no zero-point energy, in our DFT code, whose builds are named with the runs below. The main method is r²SCAN+rVV10, on whose forces the structures were relaxed. The periodic cell has 192 sites and two walls, and is 42 Å long. Its vectors are held at the clean cell's, midway through a step. The defect repeats every 7.2 Å along the wall, one to 51 Å², and every energy is for that area. A uniform background balances its charge, with no correction. Its images make a charged sheet, whose field can attract a wall that is more polarisable than a domain. One wall was put at 6 places, 2.6 Å apart. At each, the defect began on its own site, wherever the switching had carried that, and its diffusion wasn't searched. Deep in a domain the defect lies 12.5 Å or more from either wall. Each time DFT relaxed it, the learned potential PET-MAD then relaxed 11 shaken copies, and DFT tried the lowest other forms that it found, and those from the wall's other places, if any. PET-MAD also relaxed up to 26 starts each time with one nearby oxygen moved by about 1 Å. DFT tried up to three low forms from those, and any like forms from the other places, short of a hop, which lowered none of the structures. Switching carries one part of the defect along, and a wall that leaves it behind wasn't calculated. A wall's stated distance leaves out any slide or lean of under a fifth of a step. At its lowest place, the host's moves and any empty site count from a clean cell whose wall lies only about there, which can shift them by 0.1 Å or more. A climbing elastic band joins each place to the next. It began on the clean wall's path, and on another too where PET-MAD found a lower one from other orders of the moving rows. The values in r²SCAN, PBEsol, LDA and HSE06 are single points on the main method's structures, stretched to each one's own lattice, which tend to agree better than separate relaxations would. Our DFT code's energies are on a shifted 2×2×1 k-mesh, at a cutoff of 540 eV (510 in HSE06). Its search for lower electronic states was on for each of those points, which were closed shells, without spin.", "numerical_checks": "For 55 cases in AlN, GaN and ZnO, a cell of 1.5 or 2 times the area, with longer columns, changed 54 bindings by 0.012 eV on average (7% of their mean size, and 0.15 eV at most, though some under 0.04 eV rose by half or more), and one by 0.22 eV, or 46% (GaN's N vacancy with a charge of +3, which took another form in the wider cell). But the barrier through the defect, less the clean wall's, fell in 46 of the 47 that have one, on average by about 100% of its mean size, and in nine enough to change its sign. For three defects in PbTiO₃, at 2.25 times the area, those two changes were 27% and 87%. For six at HfO₂'s Pbca wall, at twice the area, they were 7% and 104%, and for a charged vacancy the second changed sign. At another of HfO₂'s (010) walls three bindings fell by 8 to 38%, most for a charged vacancy that had held the wall partway through a step. So barriers, and such bindings, hold only for the cell that is named. Other walls of fluorites, and the niobates, hadn't been compared so. In 16 cases VASP's bindings on the same structures differed by 4% on average. Three times as many shaken copies changed none of 15 defects in AlN, HfO₂ and PbTiO₃ by over 1 meV, but shakes can miss a lower form altogether. Only fluorites can have had such starts, and the method says if they did. ", "series": ["The 180° wall on (100), with the tetragonal pattern reversed and the polar layers in register, moving so that the threefold oxygens pass through the cations' plane, into the next tetrahedron along c, in ZrO₂, on its own relaxed lattice, with a defect at (0, 0, 0) and (0.25, −0.25, −0.25) of the non-polar parent's cell, in a supercell of 192 sites, changing the defect", "The 180° wall on (100), with the tetragonal pattern reversed and the polar layers in register, moving so that the threefold oxygens pass through the cations' plane, into the next tetrahedron along c, with La in place of a cation paired with a vacancy of O, with a charge of +1, at (0, 0, 0) and (0.25, −0.25, −0.25) of the non-polar parent's cell, in a supercell of 192 sites, changing the crystal"], "lab_check": "No measured wall energy, barrier or binding energy was found for HfO₂ or ZrO₂, so these values are unchecked. Of the first twelve 180° walls calculated in Hf₀.₅Zr₀.₅O₂, the main method's lowest is the one that is locally Pbca, which is the one that has been imaged (PMC8814215). That is a weak test, since earlier calculations agree. A preprint's line scans find more La at two of HfO₂'s walls than in the domains (arXiv:2603.15041), and our mark, set beforehand, was that La paired with a vacancy binds by over 0.05 eV at more than half of the walls. It does so at four of the six that were calculated, one of them by only 0.07 eV, and the other two give no binding, since the vacancy hops. That too is weak, as it tests only a sign, and our rule for telling a hop was settled after those runs.", "doubts": ["Some of these results are doubtful; see the notes after them."], "frame": "The wall lies in the xy plane, with the domain A above it and B below, and a step moves it upwards, so that B grows. From the non-polar parent, A's cations are shifted against its anions towards +x, and B's towards −x, and at a 90° wall both towards +z as well. A row is a line of atoms along x.", "meanings": "The binding energy is how far the lowest of the wall's places lies below the defect deep in the domain that it prefers. It's about zero or negative for a defect that repels the wall. It's counted from the named site, and another may be far lower even in a domain. The highest climb is the largest rise from any place to a later one as the wall passes, where steps beyond those calculated are taken to have the clean barrier.", "binding_energy_eV": {"r²SCAN+rVV10": 0.82, "r²SCAN": 0.867, "PBEsol": 0.806, "LDA": 0.788, "HSE06": 0.94}, "energy_deep_in_B_less_that_deep_in_A_eV": {"r²SCAN+rVV10": 0.138, "r²SCAN": 0.126, "PBEsol": 0.112, "LDA": 0.098, "HSE06": 0.084}, "clean_wall's_barrier_eV": {"r²SCAN+rVV10": 0.077, "r²SCAN": 0.071, "PBEsol": 0.086, "LDA": 0.103, "HSE06": 0.079}, "highest_climb_to_pass_the_defect_upwards_and_downwards_eV": {"r²SCAN+rVV10": [1.225, 0.964], "r²SCAN": [1.232, 0.995], "PBEsol": [1.151, 0.951], "LDA": [1.166, 0.963], "HSE06": [1.289, 1.072]}, "agreement": "The methods agree on the sign of the defect's binding energy to the wall, and span 16% of the largest value. The methods agree on the sign of the highest climb to pass the defect, in the harder direction, less the clean wall's barrier, and span 12% of the largest value.", "as_the_wall_passes": {"states": ["defect deep in A", "wall 7.3 Å below the pair's middle", "top of band 1", "wall 2.3 Å below the pair's middle", "top of band 2", "wall 1.2 Å below the pair's middle", "top of band 3", "wall 3.3 Å above the pair's middle", "top of band 4", "wall 5.9 Å above the pair's middle", "defect deep in B"], "energies_eV": {"r²SCAN+rVV10": [0.0, 0.062, 0.144, -0.547, -0.322, -0.82, 0.405, 0.343, 0.391, 0.203, 0.138], "r²SCAN": [0.0, 0.06, 0.128, -0.574, -0.351, -0.867, 0.365, 0.321, 0.364, 0.182, 0.126], "PBEsol": [0.0, 0.06, 0.145, -0.559, -0.31, -0.806, 0.345, 0.286, 0.341, 0.168, 0.112], "LDA": [0.0, 0.066, 0.175, -0.572, -0.299, -0.788, 0.379, 0.316, 0.378, 0.179, 0.098], "HSE06": [0.0, 0.063, 0.132, -0.631, -0.397, -0.94, 0.327, 0.303, 0.349, 0.146, 0.084]}}, "in_r²SCAN+rVV10": {"clean_wall_energy_mJ_per_m2": 232, "single_domain": {"lattice_Å": {"a": 5.271, "b": 5.06, "c": 5.083}, "change_of_polarisation_as_the_wall_passes_by_Berry_phases_µC_per_cm2": 132.8}, "deep_in_A": {"La in place of Zr": {"distances_to_the_nearest_counter_ions_Å": [2.19, 2.29, 2.35, 2.41, 2.41, 2.42, 2.68, 3.5], "Bader_charge": 2.12}, "a vacancy of O": {"distances_of_the_nearest_counter_ions_from_the_empty_site_Å": [2.06, 2.29, 2.42, 3.28]}, "from_the_first_part_to_the_second_Å": [-1.79, -0.81, 0.64], "furthest_move_of_a_host_atom": "O, by 0.45 Å"}, "deep_in_B": {"La in place of Zr": {"distances_to_the_nearest_counter_ions_Å": [2.25, 2.32, 2.36, 2.41, 2.42, 2.43, 2.5, 2.82], "Bader_charge": 2.15}, "a vacancy of O": {"distances_of_the_nearest_counter_ions_from_the_empty_site_Å": [2.18, 2.23, 2.39, 3.25]}, "from_the_first_part_to_the_second_Å": [-3.31, -0.91, 0.65], "furthest_move_of_a_host_atom": "O, by 0.80 Å"}, "at_the_lowest_of_the_wall's_places": {"La in place of Zr": {"distances_to_the_nearest_counter_ions_Å": [2.19, 2.25, 2.3, 2.43, 2.48, 2.51, 2.72, 2.84], "Bader_charge": 2.13}, "a vacancy of O": {"distances_of_the_nearest_counter_ions_from_the_empty_site_Å": [2.26, 2.29, 2.7, 2.93]}, "from_the_first_part_to_the_second_Å": [-2.56, -0.66, 0.55], "furthest_move_of_a_host_atom": "O, by 0.52 Å"}}, "from_the_last_filled_level_to_the_first_empty_one_on_the_k-mesh_deep_in_A_deep_in_B_and_at_the_lowest_place_eV": {"about": "The charged sheet bends the bands across this cell, which can narrow these by 1 eV or more, and in a squat cell its images can widen them. So they're neither the crystal's gap nor a lone defect's level.", "r²SCAN+rVV10": [3.04, 3.41, 3.52], "HSE06": [4.08, 4.46, 4.57], "with_the_walls_and_no_defect": {"r²SCAN+rVV10": 4.28, "HSE06": 5.4}}, "structure_in_r²SCAN+rVV10": {"about": "The atoms within 3.9 Å of the first-named part of the defect at the lowest of the wall's places, in Å from it.", "atoms": ["La 0.000 0.000 0.000", "O -0.968 -1.865 -0.635", "O 1.183 1.155 -1.529", "O 0.452 -0.729 2.132", "O -1.481 1.367 1.354", "O 1.187 1.757 1.295", "O -1.496 1.270 -1.560", "O 2.579 -0.650 0.577", "O 1.574 -1.515 -1.823", "Zr 2.369 2.292 -0.320", "Zr 2.314 0.217 2.501", "O -0.582 3.344 -0.653", "O -0.828 -0.856 -3.286", "Zr 2.508 -2.553 -0.203", "Zr -2.575 2.507 -0.203", "Zr -0.126 2.521 -2.584", "Zr -0.179 -2.627 -2.516", "O 1.125 -3.314 1.250", "Zr -0.197 -2.473 2.772", "Zr -0.149 2.542 2.745", "Zr 2.339 0.099 -2.955", "Zr -2.815 0.326 2.569", "Zr -2.714 -2.769 -0.320"]}, "notes_on_the_results": {"doubts": ["At 2 of its places the flat wall was no minimum, and all or part of it moved with no barrier.", "At its lowest place the wall is partway through a step. Holding it there costs more for a larger area, so the binding depends on the defects' spacing."]}, "run_times": ["r²SCAN+rVV10 relaxation of the unit cell in our DFT code, with starts or steps proposed by the learned potential PET-MAD, and its Berry phases (12 atoms): 42 s on 8 vCPUs (AMD EPYC).", "r²SCAN+rVV10 relaxations and elastic bands of a clean wall in our DFT code, with starts or steps proposed by the learned potential PET-MAD and a rough term for long-range fields (96 atoms): 1,912 s on 16 vCPUs (Intel Xeon).", "r²SCAN+rVV10 single points in our DFT code, with a search for lower electronic states, 3 runs (96 to 192 atoms): 589 to 2,264 s each on 16 vCPUs (Intel Xeon).", "r²SCAN+rVV10 relaxations and elastic bands of the clean wall in the defect's cell, in our DFT code, with starts or steps proposed by the learned potential PET-MAD (192 atoms): 2,374 s on 32 vCPUs (AMD EPYC).", "r²SCAN+rVV10 relaxations of the defect with the wall at one place, in our DFT code, with starts or steps proposed by the learned potential PET-MAD, 8 runs (191 atoms): 238 to 995 s each on 16 vCPUs (AMD EPYC, Intel Xeon).", "r²SCAN+rVV10 relaxations in our DFT code, where the defect's forms at the wall's places differed, from each other's (191 atoms): 2,266 s on 16 vCPUs (Intel Xeon).", "a search by the learned potential PET-MAD for forms of the defect with one anion moved far, and r²SCAN+rVV10 relaxations in our DFT code of any low ones, 8 runs (191 atoms): 400 to 714 s each on 16 vCPUs (AMD EPYC, Intel Xeon).", "r²SCAN+rVV10 elastic bands of one step of the wall, in our DFT code, with starts or steps proposed by the learned potential PET-MAD, 4 runs (191 atoms): 1,210 to 2,482 s each on 16 vCPUs (AMD EPYC, Intel Xeon).", "r²SCAN relaxation of the unit cell in our DFT code, with starts or steps proposed by the learned potential PET-MAD, and its Berry phases (12 atoms): 49 s on 8 vCPUs (AMD EPYC).", "r²SCAN single points in our DFT code, with a search for lower electronic states, 2 runs (191 to 192 atoms): 1,275 to 1,600 s each on 16 vCPUs (AMD EPYC, Intel Xeon).", "PBEsol relaxation of the unit cell in our DFT code, with starts or steps proposed by the learned potential PET-MAD, and its Berry phases (12 atoms): 51 s on 8 vCPUs (AMD EPYC).", "PBEsol single points in our DFT code, with a search for lower electronic states, 2 runs (191 to 192 atoms): 203 to 1,439 s each on 16 vCPUs (AMD EPYC, Intel Xeon).", "LDA relaxation of the unit cell in our DFT code, with starts or steps proposed by the learned potential PET-MAD, and its Berry phases (12 atoms): 42 s on 8 vCPUs (AMD EPYC).", "LDA single points in our DFT code, with a search for lower electronic states, 2 runs (191 to 192 atoms): 201 to 1,163 s each on 16 vCPUs (AMD EPYC, Intel Xeon).", "HSE06 relaxation of the unit cell in our DFT code, with starts or steps proposed by the learned potential PET-MAD (12 atoms): 51 s on 8 vCPUs (AMD EPYC).", "HSE06 single points in our DFT code, with a search for lower electronic states, 2 runs (191 to 192 atoms): 3,836 to 5,780 s each on 32 vCPUs (AMD EPYC, Intel Xeon)."]}